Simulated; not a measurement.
{"formula": "YbMnF7", "space_group": "P2_1", "property": "effective masses", "method": {"name": "r²SCAN+U without spin–orbit coupling or phonons, as the bare bands' conductivity masses, averaged over each edge's carriers at 300 K", "program": "The DFT code and BoltzTraP2 26.3.1"}, "notes": ["A carrier's mass is the harmonic mean over directions.", "The distance to the next band is the least at one k-point, among the states within 0.1 eV of the edge.", "A density-of-states mass is that of one band with both spins which would hold as many carriers.", "Spin–orbit coupling on its heavy atoms can change the masses markedly.", "The moments are held in their order, which a real crystal may have lost at 300 K. Another order, even of nearly the same energy, can halve or double a heavy mass.", "Values are capped at 50 mₑ. A heavier mass is only rough, and the interpolation's noise can make it far too light.", "These masses can depend strongly on the U, and with the same U two codes differed by a quarter in one of our tests. Real carriers in such a crystal may hop as small polarons, which are left out.", "Coordinates of k are in the reciprocal axes of the conventional cell.", "The remaining notes are on the crystal's structure and ground state.", "r²SCAN binds trivalent Yb too weakly, by about 0.6 eV for each Yb atom beyond its usual error, and divalent YbCl₂ by 0.4, in our tests against measurement. It also puts Yb's filled 4f levels too high, which narrows the gap of a compound of divalent Yb or closes it.", "Beside the open 4f shell of trivalent Ce, Eu or Yb, the gap in r²SCAN+U usually opens at the 4f levels, and was 4 to 8 times too narrow in our tests on five oxides.", "With spin–orbit coupling a gap in r²SCAN+U is usually too narrow, so it needn't be nearer the real one than the gap without.", "r²SCAN+U can choose the wrong magnetic order, or give one to a crystal that really has none."], "caution": "Some of these results are doubtful; see the notes after them.", "values": {"electron_mass_mₑ": "over 50", "electron_masses_by_direction_mₑ": {"along b": 33, "at 20° from a": "over 50", "at 6° from [101]": "over 50"}, "electron_density_of_states_mass_mₑ": 17, "effective_density_of_conduction_states_at_300_K_per_cm3": 1.8e+21, "conduction_bottom_at": "zone-boundary point k = (0.5, 0, 0)", "distance_to_the_next_conduction_band_of_its_spin_eV": 0.0, "distance_to_the_conduction_bottom_of_the_other_spin_eV": 2.07, "hole_mass_mₑ": "over 50", "hole_masses_by_direction_mₑ": {"along b": "over 50", "at 4° from a": "over 50", "at 4° from the normal to the ab plane": "over 50"}, "hole_density_of_states_mass_mₑ": 26, "effective_density_of_valence_states_at_300_K_per_cm3": 3.3e+21, "valence_top_at": "zone-boundary point k = (0, 0, 0.5)", "distance_to_the_next_valence_band_of_its_spin_eV": 0.0, "distance_to_the_valence_top_of_the_other_spin_eV": 0.91}, "structure": {"cell": {"a": 5.696, "b": 5.347, "c": 7.865, "beta": 103.94}, "sites": [["Yb", "2a", 0.1541, 0, 0.1933], ["Mn", "2a", 0.3167, 0.9856, 0.7244], ["F", "2a", 0.0704, 0.3175, 0.0241], ["F", "2a", 0.1188, 0.2543, 0.708], ["F", "2a", 0.0593, 0.7774, 0.6893], ["F", "2a", 0.2842, 0.9932, 0.4892], ["F", "2a", 0.3617, 0.9676, 0.9572], ["F", "2a", 0.4951, 0.2113, 0.2683], ["F", "2a", 0.4148, 0.6826, 0.2482]], "relaxed_in": "r²SCAN+U (U = 1.7 eV on Mn)", "starting_structure": "a guess, made by putting other elements into another crystal's structure, and relaxing or resizing it with learned potentials"}, "ground_state": {"method": "r²SCAN+U", "program": "dft", "energy_above_hull_meV_per_atom": 0, "magnetic_order": "ferrimagnetic", "kind_of_order_is_decided_in_this_method": false}, "notes_on_the_results": {"notes": ["Electrons, whose edge lies at the zone-boundary point k = (0.5, 0, 0): 33.2 mₑ along b, 410 at 20° from a and 750 at 6° from [101], with a harmonic mean of 89. Their density-of-states mass, that of one band with both spins which would hold as many carriers as all their valleys do, is 17.5 mₑ. At the edge's own wavevector, the next band of its spin lies 0.09 eV higher. Among the states within 0.1 eV of the edge, that vertical distance falls to zero. The other spin's edge lies about 2.07 eV higher.", "The valence band comes within 0.02 eV of its top at the zone-boundary point k = (0.5, 0, 0) too.", "Holes, whose edge lies at the zone-boundary point k = (0, 0, 0.5): 52 mₑ along b, 480 at 4° from a and 1400 at 4° from the normal to the ab plane, with a harmonic mean of 140. Their band comes within 0.02 eV of that edge at the zone-boundary point k = (0.5, 0, 0), where the gap counts as direct. Their density-of-states mass, that of one band with both spins which would hold as many carriers as all their valleys do, is 25.6 mₑ. At the edge's own wavevector, the next band of its spin lies 0.02 eV lower. Among the states within 0.1 eV of the edge, that vertical distance falls to zero. The other spin's edge lies about 0.91 eV lower.", "HSE06 puts the conduction bottom at zone-boundary point k = (0.5, 0.5, 0), so the electrons' masses may differ from these.", "HSE06 puts the valence top at Γ, so the holes' masses may differ from these.", "The gap of these bands, 1.13 eV, is well under HSE06's, 4.71, but HSE06 can overstate the gaps of such compounds, so either may be the nearer.", "The remaining notes are on the crystal's structure and ground state.", "The crystal's relaxation moved far from the starting structure.", "The magnetic order is undecided, since the lowest states are too close to rank with confidence.", "The gap depends on the order: in r²SCAN+U and on the same k-points, another state, with opposed spins and no net moment, has a gap that is 0.10 eV wider."], "on_the_method": {"known_error": "We have no test on magnets or on bands as narrow as its electrons' and holes', whose masses depend strongly on the functional and the U, and whose real carriers often hop as small polarons."}}, "run_times": {"this_property": ["r²SCAN+U single point with band energies, 4 runs (18 atoms, 192 k-points, spin-polarised): from 2.6 min (bands at 40 k-points) to 3.9 min (bands at 320 k-points) on 16 vCPUs (AMD EPYC), summing to 13 min.", "BoltzTraP2, band interpolation and Boltzmann transport (18 atoms, 8 bands, 73 irreducible k-points): 4 s on 4 vCPUs (AMD EPYC).", "Together these used 3.5 vCPU-hours."]}}